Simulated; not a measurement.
{"material": "amorphous SiO₂/largely crystalline HfO₂ with an oxide layer of 75% Ce and 25% Ta", "family": "dipole layers between amorphous silica and largely crystalline hafnia", "design": {"dopant": "Ce", "codopant": "Ta", "share": 25}, "added_cations_1e14_per_cm2": {"Ce": 5.44, "Ta": 1.81}, "method": "Learned potentials made this structure. NEP89 quenched the two films, and PET-MAD relaxed them, and then, with every mass set to 25 u, melted the middle of the stack at 5000 K, held it at 3200 K for 4.5 ps, cooled it to 1400 K in 9 ps and then to 100 K, and relaxed it. r²SCAN at 500 eV (PAW, Γ point, dipole correction) then relaxed it for up to 12 steps, towards 0.12 eV/Å. Atoms tagged 0 stayed where the potentials put them, and those tagged 2 moved as one body. The undoped stacks' and crystalline oxides' values were calculated beforehand in the DFT code, with the same PAW files. A threshold shift is the vacuum step of a blank, which is the same stack with a layer of HfO₂, less this stack's.", "check_against_measurements": "This method missed its check: for six elements, differences between mean shifts were 0.32 V off, where 0.25 was allowed and predicting no change gives 0.44. That supports a large change's direction, and not its size. The other quantities are unchecked. No measured shift was compared for Ce.", "limits": "There is no silicon channel, gate metal or fixed charge, and the layer was put at the interface by hand. The potentials have no explicit long-range electrostatics. PET-MAD's energies favour large dipoles more than r²SCAN's do, so it probably exaggerates differences between layers. The slab's free faces can set its gap. The melt's height is fixed by an assumed volume for each oxide, which the added thickness mostly repeats.", "note": "This is one small glass. Its step scatters from glass to glass by 0.6 to 1.2 V, depending on the layer, so only the mean of many is a prediction. A state's shares are as the DFT code divides it among the atoms, and another division would give other shares.", "zero_of_the_shifts": "The blank only adds HfO₂ to HfO₂, which should shift nothing, yet its vacuum step lies 0.26 ± 0.05 V from that of the stack with no layer, for an unknown cause. So the zero of these shifts is unsure by about that much, and those from the blank were mostly more negative than the measured ones.", "threshold_shift_of_all_cells_V": {"mean": -0.373, "standard_error": 0.055, "cells": 120, "mean_from_the_stack_with_no_layer": -0.098}, "r2SCAN": {"vacuum_step_hafnia_less_silica_eV": -2.077, "slab_gap_eV": 1.487, "highest_filled_state_shares": {"O": 0.94, "Si": 0.0, "Hf": 0.02, "Ta": 0.01, "Ce": 0.03}, "lowest_empty_state_shares": {"O": 0.04, "Si": 0.0, "Hf": 0.0, "Ta": 0.0, "Ce": 0.96}, "threshold_shift_V": 0.219, "largest_force_left_eV_per_angstrom": 1.409, "dopants": {"Ce": {"effective_coordination_number": 4.4, "oxygen_bond_angstrom": 2.207, "share_of_its_oxygens_on_Si": 0.39, "share_of_its_oxygens_on_Hf": 0.39}, "Ta": {"effective_coordination_number": 4.63, "oxygen_bond_angstrom": 1.914, "share_of_its_oxygens_on_Si": 0.33, "share_of_its_oxygens_on_Hf": 0.33}}, "Si_O_Si_bridges": 40, "oxygens_on_one_Si": 16, "O_O_bonds": 0}, "structure_from_the_learned_potentials": {"cell_angstrom": [10.5, 10.5, 30.0], "elements": "O O Si O Si O O O O O Si Si O O O O O O O Si O O Si O O O O O Si O O O O Si O Si O Si O O Si O O O Si O O O Si O Si Si Si Si Si O O O O O O O O O Si Si Si Si O Si O Si Hf O O O Hf Hf O O O O O O Hf Hf O O O O O O O O O O O O O O O Hf Hf O O Hf Hf O O Hf Hf O O O Hf O O Hf Hf Hf O Hf O O O O O Hf O O Hf Hf O Hf O O O O Hf Hf O O Hf Hf O Ta O Ce O Ce Ta O O Ce O Ce O O O O O Ce O O Ce O O O O", "tags": "0001001101111000001110110011010100000101011001001011111111001111100000001122122121212221211112212222221121111222212211221121211222112111121211121111111111111111111111111", "positions_angstrom": [[3.497, 2.172, 6.399], [4.709, 10.22, 8.726], [0.591, 2.062, 8.761], [7.395, 2.574, 9.28], [2.102, 1.363, 6.409], [1.678, 7.81, 5.301], [0.753, 2.112, 10.358], [3.017, 4.826, 15.492], [9.574, 1.588, 8.417], [8.6, 0.737, 10.734], [6.7, 3.906, 9.806], [8.345, 5.803, 11.575], [5.325, 3.793, 10.661], [1.025, 2.388, 5.744], [9.637, 4.157, 6.492], [4.038, 8.484, 5.953], [7.383, 0.137, 8.368], [5.687, 0.768, 6.559], [5.249, 8.243, 10.567], [4.042, 4.505, 11.376], [9.499, 6.44, 10.638], [10.448, 8.305, 9.034], [4.721, 1.009, 9.72], [7.144, 6.848, 11.897], [1.365, 6.654, 7.682], [8.922, 6.267, 8.112], [7.819, 8.184, 9.776], [2.43, 7.908, 9.946], [2.509, 8.99, 6.059], [2.136, 1.897, 12.634], [2.26, 10.498, 5.534], [3.389, 1.056, 10.618], [4.19, 7.248, 8.33], [8.236, 1.189, 9.236], [9.948, 6.637, 5.766], [6.011, 10.142, 7.7], [7.526, 5.428, 6.072], [4.002, 7.382, 9.942], [5.747, 3.474, 6.474], [9.358, 1.665, 16.081], [4.978, 2.168, 7.013], [9.953, 4.107, 14.874], [9.678, 0.271, 19.263], [4.911, 2.234, 8.656], [9.001, 5.64, 6.62], [7.054, 9.333, 12.262], [5.216, 6.1, 6.434], [1.629, 1.094, 7.957], [8.142, 5.654, 18.21], [0.963, 3.523, 8.121], [6.804, 8.232, 11.086], [9.161, 7.338, 9.333], [3.302, 0.773, 12.217], [9.579, 3.925, 13.338], [7.937, 0.825, 16.079], [4.019, 6.033, 10.825], [0.913, 0.303, 17.461], [10.196, 10.24, 14.512], [6.573, 4.87, 8.526], [2.074, 9.091, 7.612], [7.214, 0.617, 14.622], [5.907, 0.931, 10.783], [8.949, 5.387, 12.992], [4.542, 1.143, 13.234], [1.466, 2.948, 11.529], [6.244, 4.941, 6.92], [4.938, 7.596, 6.962], [1.471, 7.997, 8.607], [6.199, 8.6, 7.234], [1.042, 6.544, 6.082], [1.518, 5.007, 5.799], [0.704, 3.779, 6.518], [9.734, 9.228, 20.576], [0.982, 2.732, 20.813], [6.344, 6.529, 22.884], [9.844, 4.006, 22.694], [4.663, 6.205, 19.103], [8.094, 5.414, 23.176], [8.089, 9.293, 24.63], [7.919, 0.085, 21.058], [6.344, 4.005, 22.692], [10.074, 7.653, 14.911], [2.843, 6.528, 22.885], [8.14, 5.065, 21.187], [4.593, 5.415, 23.176], [1.092, 0.166, 23.162], [8.097, 6.854, 24.696], [4.596, 10.033, 21.032], [9.843, 1.286, 22.876], [2.856, 5.12, 18.864], [0.763, 8.105, 19.98], [2.946, 2.405, 19.205], [4.658, 4.836, 20.842], [4.591, 9.294, 24.634], [4.594, 6.853, 24.699], [9.991, 8.592, 12.523], [6.341, 9.257, 22.68], [4.592, 4.04, 24.645], [9.844, 6.531, 22.874], [4.591, 1.598, 24.69], [9.844, 9.26, 22.678], [6.344, 8.004, 24.266], [3.105, 6.668, 16.136], [6.58, 10.126, 18.834], [2.843, 9.255, 22.68], [6.479, 8.516, 17.256], [6.584, 3.893, 20.593], [1.123, 10.47, 21.031], [7.129, 1.591, 17.273], [1.092, 5.414, 23.175], [9.844, 8.002, 24.261], [1.094, 4.04, 24.647], [1.093, 1.598, 24.693], [6.694, 5.194, 18.991], [2.843, 8.003, 24.267], [2.842, 1.281, 22.874], [2.338, 0.092, 14.964], [1.145, 1.238, 19.296], [9.843, 2.747, 24.274], [6.343, 2.747, 24.272], [10.406, 2.867, 18.529], [9.875, 4.043, 20.492], [8.092, 4.04, 24.648], [5.767, 7.838, 19.234], [2.842, 4.004, 22.691], [8.194, 8.055, 20.513], [4.321, 1.866, 16.197], [4.592, 0.165, 23.16], [1.088, 6.853, 24.696], [6.343, 1.281, 22.878], [7.874, 1.199, 19.149], [2.671, 3.893, 20.496], [8.093, 1.598, 24.694], [2.765, 9.172, 20.521], [1.3, 2.605, 15.838], [6.215, 8.386, 15.194], [1.915, 7.475, 17.432], [1.092, 9.293, 24.632], [1.198, 6.411, 18.895], [8.093, 0.168, 23.161], [7.844, 7.043, 17.482], [8.065, 9.742, 16.565], [6.482, 9.108, 20.601], [2.843, 2.747, 24.27], [4.803, 6.709, 17.146], [10.219, 3.738, 16.717], [8.553, 2.72, 13.04], [4.524, 9.794, 14.766], [8.324, 2.753, 20.339], [7.289, 1.126, 12.375], [0.742, 0.78, 15.742], [0.707, 5.172, 17.218], [2.824, 10.403, 19.006], [1.169, 8.729, 13.506], [1.121, 5.278, 20.88], [8.478, 8.564, 14.303], [3.121, 7.946, 14.652], [5.955, 2.213, 19.651], [7.769, 4.512, 10.839], [8.474, 4.42, 17.199], [0.426, 3.787, 12.419], [3.384, 3.027, 14.656], [3.271, 7.345, 19.989], [9.549, 5.675, 19.148], [4.597, 1.101, 18.178], [4.786, 9.724, 16.884], [4.13, 4.232, 12.958], [2.937, 9.742, 12.505], [2.619, 3.867, 10.878]]}, "structure_after_r2SCAN": {"cell_angstrom": [10.5, 10.5, 30.0], "elements": "O O Si O Si O O O O O Si Si O O O O O O O Si O O Si O O O O O Si O O O O Si O Si O Si O O Si O O O Si O O O Si O Si Si Si Si Si O O O O O O O O O Si Si Si Si O Si O Si Hf O O O Hf Hf O O O O O O Hf Hf O O O O O O O O O O O O O O O Hf Hf O O Hf Hf O O Hf Hf O O O Hf O O Hf Hf Hf O Hf O O O O O Hf O O Hf Hf O Hf O O O O Hf Hf O O Hf Hf O Ta O Ce O Ce Ta O O Ce O Ce O O O O O Ce O O Ce O O O O", "tags": "0001001101111000001110110011010100000101011001001011111111001111100000001122122121212221211112212222221121111222212211221121211222112111121211121111111111111111111111111", "positions_angstrom": [[3.497, 2.172, 6.399], [4.709, 10.22, 8.726], [0.591, 2.062, 8.761], [7.406, 2.571, 9.276], [2.102, 1.363, 6.409], [1.678, 7.81, 5.301], [0.802, 2.061, 10.358], [3.15, 4.67, 15.504], [9.574, 1.588, 8.417], [8.629, 0.685, 10.715], [6.734, 3.908, 9.804], [8.391, 5.769, 11.568], [5.373, 3.82, 10.67], [1.025, 2.388, 5.744], [9.637, 4.157, 6.492], [4.038, 8.484, 5.953], [7.383, 0.137, 8.368], [5.687, 0.768, 6.559], [5.245, 8.157, 10.556], [4.077, 4.464, 11.408], [9.544, 6.41, 10.628], [10.448, 8.305, 9.034], [4.743, 1.006, 9.708], [7.155, 6.775, 11.891], [1.365, 6.654, 7.682], [8.922, 6.267, 8.112], [7.828, 8.161, 9.823], [2.418, 7.882, 9.966], [2.509, 8.99, 6.059], [2.22, 1.808, 12.665], [2.26, 10.498, 5.534], [3.426, 1.017, 10.627], [4.19, 7.248, 8.33], [8.236, 1.189, 9.236], [9.948, 6.637, 5.766], [6.011, 10.142, 7.7], [7.526, 5.428, 6.072], [3.992, 7.327, 9.934], [5.747, 3.474, 6.474], [9.692, 1.261, 15.76], [4.978, 2.168, 7.013], [10.07, 3.974, 14.857], [9.965, -0.21, 19.1], [4.911, 2.234, 8.656], [9.001, 5.64, 6.62], [6.848, 9.272, 12.3], [5.216, 6.1, 6.434], [1.629, 1.094, 7.957], [8.353, 5.356, 18.081], [0.963, 3.523, 8.121], [6.782, 8.174, 11.111], [9.166, 7.328, 9.337], [3.423, 0.732, 12.225], [9.638, 3.861, 13.331], [8.244, 0.5, 15.925], [3.95, 6.001, 10.858], [1.249, 0.028, 17.29], [10.862, 9.687, 14.405], [6.573, 4.87, 8.526], [2.074, 9.091, 7.612], [7.362, 0.38, 14.554], [5.958, 0.954, 10.733], [8.993, 5.348, 13.002], [4.735, 1.098, 13.148], [1.528, 2.856, 11.55], [6.244, 4.941, 6.92], [4.938, 7.596, 6.962], [1.471, 7.997, 8.607], [6.199, 8.6, 7.234], [1.042, 6.544, 6.082], [1.518, 5.007, 5.799], [0.704, 3.779, 6.518], [9.963, 8.813, 20.465], [1.187, 2.396, 20.6], [6.582, 6.142, 22.757], [10.082, 3.62, 22.567], [4.911, 5.879, 18.921], [8.332, 5.027, 23.049], [8.328, 8.906, 24.503], [8.2, -0.269, 20.927], [6.582, 3.618, 22.565], [11.043, 7.018, 14.366], [3.082, 6.142, 22.758], [8.355, 4.723, 21.058], [4.831, 5.028, 23.049], [1.33, -0.22, 23.035], [8.335, 6.467, 24.569], [4.837, 9.687, 20.906], [10.081, 0.899, 22.749], [3.144, 4.772, 18.736], [1.012, 7.723, 19.913], [3.171, 2.044, 19.087], [4.891, 4.509, 20.73], [4.829, 8.907, 24.507], [4.832, 6.467, 24.572], [9.59, 8.322, 12.604], [6.579, 8.87, 22.553], [4.83, 3.653, 24.518], [10.082, 6.145, 22.747], [4.829, 1.212, 24.564], [10.082, 8.873, 22.551], [6.582, 7.617, 24.139], [3.278, 6.548, 15.955], [6.914, 9.812, 18.674], [3.082, 8.868, 22.553], [6.681, 8.235, 17.133], [6.801, 3.568, 20.471], [1.373, 10.112, 20.906], [7.56, 1.291, 17.163], [1.33, 5.028, 23.048], [10.082, 7.615, 24.134], [1.332, 3.654, 24.52], [1.331, 1.211, 24.566], [6.904, 4.902, 18.863], [3.082, 7.616, 24.14], [3.08, 0.894, 22.747], [2.965, 0.238, 15.025], [1.373, 0.847, 19.188], [10.081, 2.361, 24.147], [6.581, 2.36, 24.145], [10.326, 2.332, 18.421], [10.062, 3.699, 20.355], [8.33, 3.653, 24.521], [5.966, 7.55, 19.094], [3.08, 3.618, 22.564], [8.396, 7.692, 20.381], [4.701, 2.039, 16.38], [4.83, -0.222, 23.033], [1.326, 6.466, 24.569], [6.581, 0.895, 22.751], [8.27, 0.898, 19.03], [2.917, 3.554, 20.356], [8.331, 1.211, 24.567], [3.009, 8.816, 20.389], [1.499, 2.389, 15.706], [6.57, 8.042, 15.037], [2.011, 7.146, 17.278], [1.33, 8.906, 24.506], [1.463, 6.054, 18.795], [8.331, -0.219, 23.034], [8.068, 6.736, 17.298], [8.39, 9.401, 16.362], [6.727, 8.811, 20.447], [3.081, 2.36, 24.143], [4.969, 6.557, 16.993], [10.378, 3.331, 16.622], [8.572, 2.699, 13.027], [4.954, 9.514, 14.445], [8.526, 2.393, 20.34], [7.332, 1.058, 12.35], [1.176, 0.483, 15.566], [0.918, 4.633, 17.318], [3.08, 10.036, 18.885], [1.492, 8.234, 13.118], [1.353, 4.906, 20.75], [8.817, 8.092, 14.336], [3.462, 7.823, 14.438], [6.222, 1.898, 19.491], [7.842, 4.48, 10.815], [8.654, 4.103, 17.097], [0.472, 3.718, 12.398], [3.628, 2.844, 14.72], [3.48, 6.988, 19.801], [9.723, 5.371, 19.051], [4.864, 0.846, 18.059], [5.175, 9.575, 16.601], [4.189, 4.182, 12.981], [3.123, 9.682, 12.516], [2.679, 3.782, 10.908]]}, "run_times": ["melt and quench of 2 cells with the learned potential PET-MAD, 64 runs (169 atoms): 2,068 to 5,326 s each on 4 vCPUs (AMD EPYC, Intel Xeon).", "r²SCAN relaxation, 127 runs (169 atoms): 461 to 5,617 s each on 16 vCPUs (AMD EPYC, Intel Xeon).", "HSE06 single point, 4 runs (169 atoms): 771 to 1,297 s each on 16 vCPUs (AMD EPYC, Intel Xeon)."]}